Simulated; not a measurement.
{"formula": "Zn2Ga3Al6", "space_group": "R-3m", "property": "relaxed structure and formation energy", "method": {"name": "r²SCAN", "program": "dft", "known_error": "On alloys and other crystals with few anions or none in our tests, it missed measured formation enthalpies by 0.05 eV per atom and volumes by 1.5% on average. Its competing phases and elements may have used any of our builds. Put on one zero, their energies agreed within 0.13 meV per atom in nine of ten, but about one magnetic run in fifty ended in another state."}, "notes": ["A learned potential took the relaxation's first steps, and DFT finished it. No distortion of lower symmetry was looked for, except any that an order of spins or orbitals brings, so the crystal may be unstable against one.", "The hull is built from a list of measured and predicted phases of these elements, in the same method. Most of those were relaxed by a learned potential and then loosely by DFT, which in a few left the potential's cell as it was.", "The states at the Fermi level are averaged over about 0.1 eV.", "A label such as Ga1 counts that element's sites, in the structure's order.", "The formation energy is relative to hcp Zn, α-Ga and fcc Al.", "Our list of phases has no other structure of this formula, so none was compared."], "values": {"formation_energy_eV_per_atom": 0.066, "energy_above_hull_meV_per_atom": 66, "cohesive_energy_eV_per_atom": 2.93, "band_gap_eV": 0.0, "states_at_fermi_level_per_eV_per_atom": 0.34, "unenhanced_sommerfeld_coefficient_mJ_per_K2_per_mol_of_atoms": 0.81, "density_g_per_cm3": 4.73, "volume_Å3_per_atom": 16.01, "magnetic_order": "none", "dimensions_of_bonding": 3, "is_polar": false, "nearest_neighbours_Å": {"Zn–Al": 2.75, "Ga–Al": 2.83}, "neighbours": {"Zn": "6 Al at 2.75 Å and 6 Zn at 2.85 Å [cuboctahedron]", "Ga1": "6 Al at 2.85 Å and 6 Ga at 2.85 Å [cuboctahedron]", "Ga2": "6 Al (3 at 2.83 and 3 at 2.85 Å) and 6 Ga at 2.85 Å [cuboctahedron]", "Al1": "3 Zn at 2.75 Å, 3 Ga at 2.83 Å and 6 Al at 2.85 Å [cuboctahedron]", "Al2": "3 Zn at 2.75 Å and 9 Al (3 at 2.80 and 6 at 2.85 Å) [cuboctahedron]", "Al3": "6 Ga at 2.85 Å and 6 Al at 2.85 Å [cuboctahedron]"}, "lowest_mixture_of_other_formulas": [{"formula": "Al", "share_of_atoms": 0.545}, {"formula": "Ga", "share_of_atoms": 0.273}, {"formula": "Zn", "share_of_atoms": 0.182}], "energy_above_that_mixture_meV_per_atom": 66}, "structure": {"cell": {"a": 2.854, "c": 74.885}, "sites": [["Zn", "6c", 0, 0, 0.4555], ["Ga", "3a", 0, 0, 0], ["Ga", "6c", 0, 0, 0.2712], ["Al", "6c", 0, 0, 0.0928], ["Al", "6c", 0, 0, 0.1818], ["Al", "6c", 0, 0, 0.3644]], "relaxed_in": "r²SCAN", "before_relaxation": {"source": "a calculated one from the Alexandria database", "space_group": "R-3m", "cell": {"a": 2.893, "c": 76.57}, "sites": [["Zn", "6c", 0, 0, 0.4561], ["Ga", "3a", 0, 0, 0], ["Ga", "6c", 0, 0, 0.2705], ["Al", "6c", 0, 0, 0.094], ["Al", "6c", 0, 0, 0.1817], ["Al", "6c", 0, 0, 0.3648]]}}, "notes_on_the_results": {"notes": ["No moments survive from a start with parallel spins."]}, "run_times": {"relaxation_and_ground_state": ["The learned potential PET-MAD, first guess at the structure, which DFT may not use (11 atoms): 13 s on 4 vCPUs (Intel Xeon).", "r²SCAN single point, 4 runs (11 atoms): from 7 s (196 k-points, light settings) to 15 s (625 k-points) on 4 vCPUs (AMD EPYC), summing to 45 s.", "r²SCAN relaxation, 2 runs (11 atoms): 12 s (625 k-points, 5 steps) and 15 s (256 k-points, 14 steps) on 16 vCPUs (AMD EPYC).", "r²SCAN single point with band energies (11 atoms, 361 k-points, bands at 136 k-points): 9 s on 16 vCPUs (AMD EPYC).", "Together these used 13 vCPU-minutes."]}}